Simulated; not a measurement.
{"material": "HfO2 with La on 3.12% of the cation sites and V on 3.12% of the cation sites, stress-free", "series": ["HfO2 with 1 La on cation sites and 1 X on cation sites, in a cell of 32 formula units, stress-free: the element X changes", "Fluorite oxides with 1 La on cation sites and 1 V on cation sites, in a cell of 32 formula units, stress-free: the host changes", "HfO2 with 1 X on cation sites and 1 V on cation sites, in a cell of 32 formula units, stress-free: the element X changes", "HfO2 with n La on cation sites and n V on cation sites, in a cell of 32 formula units, stress-free: the number n changes"], "method": "Plane-wave PAW DFT in our DFT code, with static nuclei, in a neutral periodic cell of 32 formula units, Hf30LaVO64. Structures were searched with the learned potential PET-MAD, which also proposed the steps, and relaxed on r²SCAN+rVV10's forces at the k-point (¼, ¼, ¼). Values in r²SCAN, PBEsol and LDA are each relaxed again in that functional, on its own lattice, and HSE06's are single points on the r²SCAN+rVV10 structures. Energies, gaps and charges are taken on four k-points that include Γ, after a search for lower electronic states, which also tries spin in the main method, and in the others if the gap is narrow. A gap is between the last filled and the first empty level there, a defect's included. The smooth cutoff is centred at 570 eV, or 510 eV in HSE06. The cell's edges are free and its angles held. The polar phase's long axis is a, its polar and spacer layers alternate along b, and its polar axis is c. Space groups are those of the pure oxides. The starting state was tested for a plateau by relaxing its atoms further, towards 0.001 eV/Å, and then its cell if they moved, and any fall of over 0.5 meV per formula unit was kept. The reversed states and any minimum on a route weren't tested so. The cations are in one fixed quasi-random arrangement. Coordinations are Hoppe's effective ones, with their weighted bond lengths. The dopants' and vacancies' sites aren't searched again in the reversed state, so it can differ in energy. Uniform reversal is a climbing elastic band on which the rows of anions along c are held in step, as is the ions' net shift along a and b. The atoms are otherwise free. A barrier is its top over the starting state. That top wasn't tested for a second unstable direction, so a lower way may lie beside it. The polarisation is half the charge that a reversal moves along c, by Berry phases. Those phases, and the images' and the reversed state's energies, are at (¼, ¼, ¼). The steepest slope is the field along c at which the band's own path would run downhill throughout. Nothing is relaxed in a field, so it only estimates the intrinsic coercive field. Real films switch by nuclei and moving walls, at lower fields. The free path holds no atoms, and its barrier depends on the cell's size. It was searched with PET-MAD, on which its way between the saddles rests. The other methods have only the saddle that is highest in the main one.", "known_errors": ["The checks against measurements give mean differences, for r²SCAN+rVV10 unless another method is named. Our marks were set beforehand. A value's is in brackets, and changes between compositions or stresses have to be within 50% of their size, with 80% going the right way.", "The polarisation by the tetragonal route, against spontaneous ones inferred from Y-doped HfO2 films: 12% off on 3 values (mark 20%). This met our marks.", "That polarisation, against √3 times the remanent one of (111) HfO2 films with Ce, Y or Zr: 2.1 times as large on 5 values (mark 20%); the changes are 46% off; 2 of 2 go the right way. This missed our marks. A remanent value counts only the part of a film that is polar and switches.", "The steepest slope of a uniform reversal's energy against its polarisation, on the route where it's least, against the coercive fields along c of (111) HfO2 films with Ce, Y or Zr: 7.7 times as large on 5 values (mark 50%). This missed our marks. Films switch by nuclei and moving walls.", "Barriers have no measured values. Other dopants weren't checked, nor the effects of vacancies or strain.", "VASP's r²SCAN+rVV10 differs by 4% on 22 barriers (of 74 meV per formula unit on average).", "In undoped crystals, on 24 barriers (of 106 meV per formula unit on average), the differences from the RPA are 5% for r²SCAN+rVV10, 7% for r²SCAN, 5% for PBEsol, 9% for LDA and 12% for HSE06.", "The free path is searched twice, the second time harder, and the lower sound one is kept. ", "Our DFT code warns that the Berry phases' mesh is coarse, but 2×2×4 k-points changed 15 polarisations by 0.3% at most.", "Another quasi-random arrangement of the dopants changed 48 uniform barriers by 11% on average, and 37 meV per formula unit at most."], "starting_state": {"r²SCAN+rVV10": {"a_b_c_A": [5.264, 5.032, 5.062], "volume_per_cation_site_A3": 33.52, "by_element": {"La": {"coordination": 6.8, "bond_A": 2.359, "bader_charge_e": 2.15}, "Hf": {"coordination": 6.6, "bond_A": 2.128, "bader_charge_e": 2.73}, "V": {"coordination": 4.8, "bond_A": 1.855, "bader_charge_e": 2.36}, "O": {"coordination": 3.3, "bond_A": 2.116, "bader_charge_e": -1.35}}, "mean_anion_shifts_from_fluorite_A": {"tetragonal_along_a": 0.367, "polar_along_c": 0.265, "antipolar_along_c": 0.276}}, "gap_eV": {"r²SCAN+rVV10": 1.86, "HSE06": 3.03}}, "uniform_reversal": {"by the tetragonal structure": {"motion": "The threefold oxygens go back through their fluorite sites, and the same layers end polar.", "barrier_meV_per_formula_unit": {"r²SCAN+rVV10": 50.6, "r²SCAN": 47.7, "PBEsol": 47.9, "LDA": 51.3, "HSE06": 43.1}, "polarisation_uC_per_cm2": {"r²SCAN+rVV10": 48.9, "r²SCAN": 45.9, "PBEsol": 49.3, "LDA": 53.3}, "steepest_slope_as_a_field_there_and_back_MV_per_cm": {"r²SCAN+rVV10": [17.8, 14.1], "r²SCAN": [17.7, 13.3], "PBEsol": [17.7, 13.4], "LDA": [18.1, 14.6]}, "reversed_state's_energy_meV_per_formula_unit": {"r²SCAN+rVV10": -10.0, "r²SCAN": -9.7, "PBEsol": -8.9, "LDA": -9.2}, "r²SCAN+rVV10": {"tetragonal_minimum": "a distorted one, in which only 50% of the Hf and Zr that could have eight bonds keep them", "anions'_mean_travel_against_the_cations_A": 0.53, "effective_charge_of_an_anion_over_that_travel_e": -1.93, "images": {"charge_switched_uC_per_cm2": [0.0, 6.0, 11.6, 17.0, 22.5, 33.6, 43.3, 53.5, 68.0, 75.4, 83.0, 90.2, 97.7], "energy_meV_per_formula_unit": [0.0, 9.4, 29.8, 45.2, 50.6, 39.1, 26.6, 33.3, 41.2, 36.8, 20.4, -0.3, -10.0], "largest_force_left_eV_per_A": 0.04}}, "top": {"r²SCAN+rVV10": {"a_b_c_A": [5.252, 5.069, 5.069], "volume_per_cation_site_A3": 33.73, "by_element": {"La": {"coordination": 7.5, "bond_A": 2.399, "bader_charge_e": 2.16}, "Hf": {"coordination": 6.3, "bond_A": 2.118, "bader_charge_e": 2.73}, "V": {"coordination": 3.9, "bond_A": 1.751, "bader_charge_e": 2.33}, "O": {"coordination": 3.0, "bond_A": 2.099, "bader_charge_e": -1.35}}, "mean_anion_shifts_from_fluorite_A": {"tetragonal_along_a": 0.325, "polar_along_c": 0.135, "antipolar_along_c": 0.112}}, "gap_eV": {"r²SCAN+rVV10": 2.34, "HSE06": 3.49}}}, "with the layers changing roles": {"motion": "The spacer layers turn polar as the polar ones turn into spacers. Halfway is the Pbcn structure, or the tetragonal one where the antipolar shift vanishes.", "barrier_meV_per_formula_unit": {"r²SCAN+rVV10": 65.4, "r²SCAN": 42.1, "PBEsol": 64.2, "LDA": 104.7, "HSE06": 28.1}, "HSE06_along_the_band": {"about": "The r²SCAN+rVV10 top is image 9, where the start is 0. HSE06 was run on each inner image whose r²SCAN+rVV10 energy over the start is positive and exceeds 80% of HSE06's at that top, and its highest counts as its top. Its own path wasn't relaxed.", "energy_by_image_meV_per_formula_unit": {"2": 16.6, "3": 22.9, "4": 16.9, "5": -0.7, "6": -12.8, "7": -0.7, "8": 14.4, "9": 27.0, "10": 28.1}}, "another_way": "In r²SCAN+rVV10 this band keeps an antipolar shift halfway, as the Pbcn structure does. A second band to the same state, begun by the tetragonal structure, has a barrier of 56.2 meV per formula unit. So this route's other values aren't for the lowest way to that state.", "polarisation_uC_per_cm2": {"r²SCAN+rVV10": 49.1, "r²SCAN": 46.2, "PBEsol": 49.5, "LDA": 53.3}, "steepest_slope_as_a_field_there_and_back_MV_per_cm": {"r²SCAN+rVV10": [12.6, 14.4], "r²SCAN": [12.7, 11.3], "PBEsol": [12.5, 13.9], "LDA": [17.1, 18.3]}, "reversed_state's_energy_meV_per_formula_unit": {"r²SCAN+rVV10": -1.0, "r²SCAN": -0.2, "PBEsol": -1.3, "LDA": -1.8}, "antipolar_shift_near_halfway_A": {"r²SCAN+rVV10": 0.39, "r²SCAN": 0.4, "PBEsol": 0.39, "LDA": 0.38}, "r²SCAN+rVV10": {"anions'_mean_travel_against_the_cations_A": 0.532, "effective_charge_of_an_anion_over_that_travel_e": -1.93, "images": {"charge_switched_uC_per_cm2": [0.0, 8.9, 19.1, 28.3, 35.3, 43.8, 48.6, 52.4, 57.3, 63.1, 75.4, 88.2, 98.2], "energy_meV_per_formula_unit": [0.0, 11.2, 37.5, 55.8, 60.2, 54.7, 49.8, 54.8, 62.0, 65.4, 50.6, 13.6, -1.0], "largest_force_left_eV_per_A": 0.06}}, "top": {"r²SCAN+rVV10": {"a_b_c_A": [5.52, 5.002, 5.122], "volume_per_cation_site_A3": 35.35, "by_element": {"La": {"coordination": 6.5, "bond_A": 2.368, "bader_charge_e": 2.16}, "Hf": {"coordination": 5.8, "bond_A": 2.086, "bader_charge_e": 2.73}, "V": {"coordination": 4.9, "bond_A": 1.842, "bader_charge_e": 2.38}, "O": {"coordination": 2.8, "bond_A": 2.075, "bader_charge_e": -1.35}}, "mean_anion_shifts_from_fluorite_A": {"tetragonal_along_a": 0.482, "polar_along_c": -0.086, "antipolar_along_c": 0.311}}, "gap_eV": {"r²SCAN+rVV10": 2.36, "HSE06": 3.49}}}, "across the cation planes": {"motion": "The threefold oxygens go on through a plane of cations, by the Pbcm structure. That moves charge the opposite way to the other two routes.", "barrier_meV_per_formula_unit": {"r²SCAN+rVV10": 149.5, "r²SCAN": 165.4, "PBEsol": 149.5, "LDA": 142.3, "HSE06": 182.8}, "polarisation_uC_per_cm2": {"r²SCAN+rVV10": 71.8, "r²SCAN": 73.9, "PBEsol": 71.5, "LDA": 70.1}, "steepest_slope_as_a_field_there_and_back_MV_per_cm": {"r²SCAN+rVV10": [16.3, 15.0], "r²SCAN": [17.1, 15.8], "PBEsol": [17.0, 15.5], "LDA": [17.2, 15.8]}, "reversed_state's_energy_meV_per_formula_unit": {"r²SCAN+rVV10": -1.0, "r²SCAN": -0.3, "PBEsol": -1.4, "LDA": -1.9}, "r²SCAN+rVV10": {"anions'_mean_travel_against_the_cations_A": 0.733, "effective_charge_of_an_anion_over_that_travel_e": -2.05, "images": {"charge_switched_uC_per_cm2": [0.0, 8.9, 20.5, 35.0, 52.5, 72.3, 92.7, 110.6, 124.7, 135.2, 143.7], "energy_meV_per_formula_unit": [0.0, 9.9, 40.1, 88.8, 132.7, 149.4, 129.6, 82.6, 38.7, 10.5, -1.0], "largest_force_left_eV_per_A": 0.06}}, "top": {"r²SCAN+rVV10": {"a_b_c_A": [5.252, 4.971, 4.992], "volume_per_cation_site_A3": 32.58, "by_element": {"La": {"coordination": 6.9, "bond_A": 2.39, "bader_charge_e": 2.13}, "Hf": {"coordination": 6.3, "bond_A": 2.119, "bader_charge_e": 2.72}, "V": {"coordination": 5.2, "bond_A": 1.876, "bader_charge_e": 2.34}, "O": {"coordination": 3.1, "bond_A": 2.1, "bader_charge_e": -1.34}}, "mean_anion_shifts_from_fluorite_A": {"tetragonal_along_a": 0.374, "polar_along_c": 0.624, "antipolar_along_c": 0.623}}, "gap_eV": {"r²SCAN+rVV10": 1.99, "HSE06": 3.1}}}}, "easiest_uniform_route": {"r²SCAN+rVV10": "by the tetragonal structure", "r²SCAN": "with the layers changing roles", "PBEsol": "by the tetragonal structure", "LDA": "by the tetragonal structure", "HSE06": "with the layers changing roles", "note": "r²SCAN+rVV10 counts the second band with the layers changing roles. The other methods have only the first bands."}, "lowest_free_path_found": {"search": "PET-MAD relaxed 14 paths, towards 3 reversed states. The one that was kept, by its r²SCAN+rVV10 top, began as the route by the tetragonal structure, taken as a moving front. It has 2 high summits in PET-MAD, of which r²SCAN+rVV10 refined 1. No path began from the second, lower band with the layers changing roles, which might have led to a lower one.", "barrier_meV_per_formula_unit": {"r²SCAN+rVV10": 41.4, "r²SCAN": 39.1, "PBEsol": 38.3, "LDA": 39.3}, "r²SCAN+rVV10": {"barrier_eV_per_cell": 1.32, "barrier_over_the_lowest_uniform_one": 0.82, "rows_of_oxygen_at_the_top": {"under a fifth of the way": 1, "on their way": 7, "over four fifths of the way": 0}}, "top": {"r²SCAN+rVV10": {"a_b_c_A": [5.241, 5.071, 5.067], "volume_per_cation_site_A3": 33.66, "by_element": {"La": {"coordination": 7.8, "bond_A": 2.407, "bader_charge_e": 2.15}, "Hf": {"coordination": 6.3, "bond_A": 2.119, "bader_charge_e": 2.73}, "V": {"coordination": 4.1, "bond_A": 1.767, "bader_charge_e": 2.34}, "O": {"coordination": 3.1, "bond_A": 2.104, "bader_charge_e": -1.35}}, "mean_anion_shifts_from_fluorite_A": {"tetragonal_along_a": 0.317, "polar_along_c": 0.1, "antipolar_along_c": 0.075}}, "gap_eV": {"r²SCAN+rVV10": 2.61, "HSE06": 3.8}}}, "changes": {"from": "HfO2, stress-free", "the barrier to uniform reversal by the tetragonal structure, in meV per formula unit": {"r²SCAN+rVV10": -35.0, "r²SCAN": -36.9, "PBEsol": -31.9, "LDA": -27.6, "HSE06": -37.1, "methods_agree_on_the_sign": "yes"}, "the barrier to uniform reversal with the layers changing roles, in meV per formula unit": {"r²SCAN+rVV10": -27.4, "r²SCAN": -23.4, "PBEsol": -26.1, "LDA": -29.9, "HSE06": -23.9, "methods_agree_on_the_sign": "yes"}, "the barrier to uniform reversal across the cation planes, in meV per formula unit": {"r²SCAN+rVV10": -18.2, "r²SCAN": -16.6, "PBEsol": -21.0, "LDA": -23.9, "HSE06": -17.3, "methods_agree_on_the_sign": "yes"}, "the barrier on the lowest free path found, in meV per formula unit": {"r²SCAN+rVV10": -19.5, "r²SCAN": -26.3, "PBEsol": -21.7, "LDA": -20.4, "methods_agree_on_the_sign": "yes", "note": "The two paths lead to different reversed states, by different routes, which the methods can rank differently."}, "the polarisation that reverses by the tetragonal structure, in μC/cm²": {"r²SCAN+rVV10": -5.0, "r²SCAN": -6.3, "PBEsol": -5.1, "LDA": -3.6, "methods_agree_on_the_sign": "yes"}, "the polarisation that reverses across the cation planes, in μC/cm²": {"r²SCAN+rVV10": 3.6, "r²SCAN": 4.6, "PBEsol": 3.8, "LDA": 2.7, "methods_agree_on_the_sign": "yes"}}, "r²SCAN+rVV10_structure_at_the_top_by_the_tetragonal_structure": {"cell_A": [[10.503, 0.0, 0.0], [0.0, 10.138, 0.0], [0.0, 0.0, 10.137]], "fractional_positions": {"La": "0.0092 0.9942 0.0110", "Hf": "0.0007 0.0019 0.5172; 0.9934 0.2468 0.2601; 0.9937 0.2520 0.7572; 0.0102 0.4999 0.0104; 0.9968 0.5082 0.5159; 0.9890 0.7391 0.2681; 0.9951 0.7426 0.7671; 0.2370 0.9910 0.2703; 0.2387 0.0066 0.7520; 0.2523 0.2496 0.0081; 0.2615 0.2371 0.4986; 0.2460 0.5006 0.7541; 0.2697 0.7521 0.0163; 0.2596 0.7353 0.5068; 0.5040 0.0119 0.0070; 0.5107 0.0019 0.5002; 0.5017 0.2495 0.2589; 0.4836 0.2416 0.7559; 0.5089 0.5103 0.0040; 0.5155 0.4956 0.5086; 0.5091 0.7589 0.2521; 0.4846 0.7470 0.7542; 0.7475 0.0088 0.2526; 0.7419 0.0084 0.7576; 0.7584 0.2507 0.0056; 0.7625 0.2443 0.5098; 0.7430 0.5058 0.2569; 0.7413 0.5086 0.7631; 0.7513 0.7587 0.0008; 0.7520 0.7510 0.5088", "V": "0.2426 0.4953 0.2663", "O": "0.1614 0.1199 0.1394; 0.1049 0.1317 0.3826; 0.1426 0.1351 0.6249; 0.1188 0.1553 0.8760; 0.0866 0.3583 0.1328; 0.1678 0.3909 0.3878; 0.0850 0.3961 0.6539; 0.1676 0.4069 0.9070; 0.1676 0.5975 0.1518; 0.1001 0.6379 0.4010; 0.1437 0.6395 0.6470; 0.1005 0.6524 0.9106; 0.1180 0.8490 0.1715; 0.1649 0.8964 0.4358; 0.0695 0.9059 0.6833; 0.1840 0.8933 0.9090; 0.4058 0.1553 0.1167; 0.3619 0.1081 0.3742; 0.3906 0.1095 0.6246; 0.3565 0.1145 0.8781; 0.3290 0.3889 0.1717; 0.4218 0.3447 0.4205; 0.3278 0.3492 0.6583; 0.4125 0.3613 0.9104; 0.4158 0.6457 0.1200; 0.3417 0.5943 0.3665; 0.3931 0.6113 0.6219; 0.3535 0.6180 0.8778; 0.3600 0.8879 0.1568; 0.4116 0.8449 0.4138; 0.3246 0.8478 0.6669; 0.4227 0.8534 0.9151; 0.6466 0.1413 0.1365; 0.6109 0.1318 0.3822; 0.6403 0.1372 0.6332; 0.6029 0.1469 0.8865; 0.5770 0.4062 0.1661; 0.6678 0.3895 0.4108; 0.5801 0.3963 0.6712; 0.6676 0.4048 0.9201; 0.6588 0.6434 0.1406; 0.5972 0.6324 0.3868; 0.6442 0.6364 0.6379; 0.6046 0.6447 0.8863; 0.6028 0.8959 0.1454; 0.6575 0.8845 0.3928; 0.5796 0.8904 0.6513; 0.6573 0.9046 0.9035; 0.8863 0.1244 0.1492; 0.8550 0.1086 0.3957; 0.8939 0.1294 0.6374; 0.8509 0.1267 0.8799; 0.8323 0.3626 0.1573; 0.9191 0.3586 0.4080; 0.8346 0.3737 0.6502; 0.9140 0.3640 0.9026; 0.9085 0.6047 0.1500; 0.8479 0.6137 0.3947; 0.8920 0.6269 0.6415; 0.8538 0.6135 0.8954; 0.8479 0.8595 0.1538; 0.9134 0.8571 0.4064; 0.8298 0.8815 0.6358; 0.8871 0.8571 0.8839"}}, "run_times": ["tighter r²SCAN+rVV10 relaxations of the phases in our DFT code, 15 runs (96 atoms): 70 to 304 s each on 8 vCPUs (AMD EPYC 9755).", "one route's r²SCAN+rVV10 relaxations and elastic bands in our DFT code, with starts and steps from PET-MAD, 5 runs (96 atoms): 783 to 1,254 s each on 8 vCPUs (AMD EPYC 9755).", "a search for paths with PET-MAD, and its r²SCAN+rVV10 saddles in our DFT code, 2 runs (96 atoms): 1,010 to 1,703 s each on 16 vCPUs (AMD EPYC 9755, Intel Xeon 6975P-C).", "r²SCAN+rVV10 single points in our DFT code, with a search for lower electronic states and Bader charges (96 atoms): 2,700 s on 8 vCPUs (AMD EPYC 9755).", "the phases, bands and saddle relaxed again in r²SCAN, in our DFT code, with steps from PET-MAD (96 atoms): 2,559 s on 8 vCPUs (AMD EPYC 9755).", "tighter r²SCAN relaxations of the phases in our DFT code (96 atoms): 372 s on 8 vCPUs (AMD EPYC 9755).", "r²SCAN single points in our DFT code, with a search for lower electronic states (96 atoms): 1,262 s on 8 vCPUs (AMD EPYC 9755).", "the phases, bands and saddle relaxed again in PBEsol, in our DFT code, with steps from PET-MAD (96 atoms): 1,870 s on 8 vCPUs (AMD EPYC 9755).", "tighter PBEsol relaxations of the phases in our DFT code (96 atoms): 358 s on 8 vCPUs (AMD EPYC 9755).", "PBEsol single points in our DFT code, with a search for lower electronic states (96 atoms): 257 s on 8 vCPUs (AMD EPYC 9755).", "the phases, bands and saddle relaxed again in LDA, in our DFT code, with steps from PET-MAD (96 atoms): 1,901 s on 8 vCPUs (AMD EPYC 9755).", "tighter LDA relaxations of the phases in our DFT code (96 atoms): 262 s on 8 vCPUs (AMD EPYC 9755).", "LDA single points in our DFT code, with a search for lower electronic states (96 atoms): 252 s on 8 vCPUs (AMD EPYC 9755).", "HSE06 single points in our DFT code, with a search for lower electronic states, 2 runs (96 atoms): 87 to 101 s each on one H100.", "r²SCAN+rVV10 single points in our DFT code, with a search for lower electronic states and Berry phases (96 atoms): 2,704 s on 8 vCPUs (AMD EPYC 9755).", "r²SCAN single points in our DFT code, with a search for lower electronic states and Berry phases (96 atoms): 3,249 s on 8 vCPUs (AMD EPYC 9755).", "PBEsol single points in our DFT code, with a search for lower electronic states and Berry phases (96 atoms): 832 s on 8 vCPUs (AMD EPYC 9755).", "LDA single points in our DFT code, with a search for lower electronic states and Berry phases (96 atoms): 677 s on 8 vCPUs (AMD EPYC 9755).", "r²SCAN+rVV10 single points in our DFT code, with a search for lower electronic states, 3 runs (96 atoms): 289 to 368 s each on 8 vCPUs (AMD EPYC 9755)."]}